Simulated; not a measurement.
{"material": "amorphous SiO₂/largely crystalline HfO₂ with an oxide layer of Gd", "family": "dipole layers between amorphous silica and largely crystalline hafnia", "design": {"dopant": "Gd", "codopant": null, "share": 50}, "added_cations_1e14_per_cm2": {"Gd": 7.26}, "method": "Learned potentials made this structure. NEP89 quenched the two films, and PET-MAD relaxed them, and then, with every mass set to 25 u, melted the middle of the stack at 5000 K, held it at 3200 K for 4.5 ps, cooled it to 1400 K in 9 ps and then to 100 K, and relaxed it. r²SCAN in VASP at 420 eV (PAW, Γ point, dipole correction) then relaxed it for up to 12 steps, towards 0.12 eV/Å. Atoms tagged 0 stayed where the potentials put them, and those tagged 2 moved as one body. A threshold shift is the vacuum step of a blank, which is the same stack with a layer of HfO₂, less this stack's. The learned potential is poor for open 4f shells, so it melted Y in place of Gd, and only the DFT relaxation tells the two apart. There Gd is trivalent, with its 4f electrons held in the core, so their levels are left out of the gap. Our DFT code has no PAW file of Eu, Gd or Yb with 4f in the core, so VASP calculated these cells. The undoped ones are our DFT code's.", "check_against_measurements": "This method missed its check: for six elements, differences between mean shifts were 0.32 V off, where 0.25 was allowed and predicting no change gives 0.44. That supports a large change's direction, and not its size. The other quantities are unchecked. Measured with Gd alone, in other stacks: about −0.35 V from a cap of unknown dose, though +0.11 V without the gate's silicon overlayer (Caraveo-Frescas et al., Applied Physics Letters, 2012).", "limits": "There is no silicon channel, gate metal or fixed charge, and the layer was put at the interface by hand. The potentials have no explicit long-range electrostatics. PET-MAD's energies favour large dipoles more than r²SCAN's do, so it probably exaggerates differences between layers. The slab's free faces can set its gap. The melt's height is fixed by an assumed volume for each oxide, which the added thickness mostly repeats.", "note": "This is one small glass. Its step scatters from glass to glass by 0.6 to 1.2 V, depending on the layer, so only the mean of many is a prediction. A state's shares are of its weight inside VASP's PAW spheres, and another division would give other shares.", "zero_of_the_shifts": "The blank only adds HfO₂ to HfO₂, which should shift nothing, yet its vacuum step lies 0.26 ± 0.05 V from that of the stack with no layer, for an unknown cause. So the zero of these shifts is unsure by about that much, and those from the blank were mostly more negative than the measured ones.", "threshold_shift_of_all_cells_V": {"mean": -0.396, "standard_error": 0.07, "cells": 127, "mean_from_the_stack_with_no_layer": -0.132}, "r2SCAN": {"vacuum_step_hafnia_less_silica_eV": -1.029, "slab_gap_eV": 4.188, "highest_filled_state_shares": {"O": 0.94, "Si": 0.0, "Hf": 0.06, "Gd": 0.0}, "lowest_empty_state_shares": {"O": 0.2, "Si": 0.01, "Hf": 0.57, "Gd": 0.22}, "threshold_shift_V": -0.266, "largest_force_left_eV_per_angstrom": 0.537, "dopants": {"Gd": {"effective_coordination_number": 5.35, "oxygen_bond_angstrom": 2.299, "share_of_its_oxygens_on_Si": 0.63, "share_of_its_oxygens_on_Hf": 0.43}}, "Si_O_Si_bridges": 40, "oxygens_on_one_Si": 16, "O_O_bonds": 0}, "structure_from_the_learned_potentials": {"cell_angstrom": [10.5, 10.5, 29.0], "elements": "O O Si O O O O Si O O O Si O O O Si O Si Si O O O O O O O Si O Si Si O O O Si O O Si O Si O Si O O O O Si O O Si O Si O O O O Si O O Si O O Si Si O O Si Si O Si Si O O O O Hf O O O O O O O O O Hf Hf O Hf Hf O O Hf O Hf O O O Hf O Hf Hf O O O O O O Hf Hf O O O Hf Hf O O Hf O Hf O O Hf O O O Hf O O O O Hf Hf O Hf O O O Hf O O O O Hf Hf Gd O O O O O Gd Gd O Gd O O O O Gd Gd O Gd O Gd", "tags": "10001001100001100100101100100110101011111001100111110011100001001111001122121112221222121112211211212121222122111212121122221221111222112111212111111111111111111111", "positions_angstrom": [[6.461, 9.007, 9.829], [10.329, 9.98, 5.381], [3.38, 1.358, 6.084], [6.757, 5.049, 8.278], [0.793, 9.552, 9.909], [6.169, 8.656, 5.581], [4.841, 9.188, 7.763], [3.804, 8.932, 11.906], [4.418, 7.409, 12.182], [3.032, 5.545, 5.156], [8.821, 7.913, 5.457], [7.364, 7.682, 6.124], [7.902, 3.769, 6.309], [8.218, 7.111, 10.246], [3.279, 1.943, 10.313], [0.332, 0.782, 6.199], [10.494, 8.426, 7.489], [4.27, 2.04, 9.037], [10.331, 9.633, 8.578], [9.469, 2.91, 8.305], [9.419, 4.134, 10.784], [4.723, 3.605, 8.905], [5.088, 5.879, 10.136], [5.403, 0.891, 9.297], [10.488, 4.592, 6.601], [1.016, 7.548, 5.19], [10.255, 3.535, 9.599], [3.54, 8.05, 5.818], [9.413, 3.357, 6.744], [4.153, 6.009, 11.421], [8.172, 3.19, 15.968], [0.295, 0.471, 7.803], [0.655, 2.276, 10.128], [10.304, 8.426, 5.859], [2.563, 5.608, 11.266], [1.853, 0.997, 5.764], [1.014, 9.65, 11.499], [8.256, 0.571, 12.115], [1.887, 2.014, 11.076], [4.37, 9.858, 13.054], [9.222, 3.98, 14.929], [9.912, 2.078, 5.877], [6.963, 6.157, 5.821], [6.642, 3.934, 10.83], [0.835, 4.648, 9.063], [3.625, 4.202, 5.922], [1.872, 6.428, 7.321], [10.23, 9.346, 12.416], [7.793, 8.286, 9.256], [4.019, 9.399, 10.357], [5.87, 4.551, 9.542], [0.184, 3.359, 15.359], [3.558, 1.579, 7.691], [3.666, 2.724, 5.232], [4.323, 4.847, 12.636], [5.174, 9.751, 9.261], [5.146, 2.094, 16.679], [4.324, 0.111, 5.617], [2.386, 6.914, 5.838], [5.187, 4.408, 6.289], [7.48, 7.823, 7.724], [9.144, 10.294, 13.203], [4.714, 9.126, 6.162], [2.556, 3.998, 7.145], [2.196, 8.682, 11.991], [2.626, 4.625, 12.594], [4.228, 2.948, 15.621], [1.532, 0.686, 11.967], [6.7, 4.818, 6.666], [1.29, 4.928, 7.557], [8.44, 9.359, 14.344], [8.835, 9.545, 9.134], [6.419, 5.838, 23.78], [1.169, 8.592, 22.019], [2.172, 0.593, 17.756], [1.16, 5.864, 21.828], [9.835, 0.928, 14.186], [9.639, 9.695, 20.15], [4.716, 7.288, 18.035], [4.673, 8.594, 22.008], [4.671, 0.619, 21.822], [6.419, 0.588, 23.775], [9.82, 7.151, 19.686], [2.916, 5.839, 23.774], [9.922, 9.712, 22.317], [8.167, 1.875, 23.412], [2.957, 4.676, 20.141], [8.168, 7.124, 23.41], [2.964, 3.514, 18.499], [0.92, 7.197, 17.662], [1.203, 4.73, 18.178], [4.669, 1.876, 23.406], [4.668, 3.342, 22.017], [6.469, 8.045, 17.385], [6.43, 4.811, 20.243], [9.919, 8.276, 23.844], [8.584, 3.772, 13.446], [10.016, 8.744, 18.388], [6.417, 8.279, 23.831], [4.826, 5.999, 19.654], [4.668, 7.129, 23.401], [1.45, 9.466, 18.5], [6.416, 3.029, 23.841], [6.457, 10.278, 19.845], [1.165, 3.34, 22.016], [9.916, 5.835, 23.78], [8.175, 8.589, 22.019], [2.884, 8.009, 17.645], [9.914, 4.458, 22.31], [9.915, 3.027, 23.837], [4.806, 4.486, 18.234], [10.048, 4.702, 20.175], [10.024, 3.422, 18.629], [2.915, 4.46, 22.31], [6.728, 7.199, 19.343], [2.922, 8.278, 23.831], [5.497, 0.763, 18.374], [9.922, 0.586, 23.788], [8.346, 0.664, 19.655], [6.487, 10.12, 16.982], [2.916, 3.028, 23.836], [2.922, 9.711, 22.306], [8.174, 0.613, 21.832], [4.67, 5.864, 21.824], [2.856, 7.163, 19.569], [1.167, 1.875, 23.408], [2.923, 0.587, 23.773], [8.328, 4.573, 18.212], [8.502, 8.015, 17.167], [9.235, 0.119, 17.814], [6.597, 4.007, 17.11], [6.419, 4.46, 22.311], [8.165, 3.335, 22.017], [1.166, 7.126, 23.408], [1.218, 2.27, 18.302], [9.502, 2.19, 19.942], [8.166, 5.863, 21.828], [1.117, 6.146, 19.665], [6.685, 5.98, 16.507], [3.675, 1.656, 18.869], [1.164, 0.617, 21.828], [3.889, 9.892, 17.414], [6.425, 9.711, 22.306], [8.14, 5.89, 19.77], [8.236, 0.748, 15.908], [5.298, 4.138, 15.319], [2.044, 3.123, 12.292], [3.718, 1.962, 14.468], [1.77, 0.45, 15.898], [6.654, 1.179, 14.41], [5.019, 10.43, 15.004], [1.317, 5.466, 15.963], [5.887, 8.178, 15.412], [7.194, 2.266, 12.629], [2.912, 3.577, 16.401], [9.561, 5.576, 15.208], [7.08, 2.015, 18.372], [6.977, 6.282, 13.466], [8.132, 7.267, 14.957], [5.046, 6.266, 14.66], [2.064, 5.094, 13.974], [1.378, 1.803, 14.346], [3.034, 6.916, 15.966], [8.056, 5.515, 11.651]]}, "structure_after_r2SCAN": {"cell_angstrom": [10.5, 10.5, 29.0], "elements": "O O Si O O O O Si O O O Si O O O Si O Si Si O O O O O O O Si O Si Si O O O Si O O Si O Si O Si O O O O Si O O Si O Si O O O O Si O O Si O O Si Si O O Si Si O Si Si O O O O Hf O O O O O O O O O Hf Hf O Hf Hf O O Hf O Hf O O O Hf O Hf Hf O O O O O O Hf Hf O O O Hf Hf O O Hf O Hf O O Hf O O O Hf O O O O Hf Hf O Hf O O O Hf O O O O Hf Hf Gd O O O O O Gd Gd O Gd O O O O Gd Gd O Gd O Gd", "tags": "10001001100001100100101100100110101011111001100111110011100001001111001122121112221222121112211211212121222122111212121122221221111222112111212111111111111111111111", "positions_angstrom": [[6.456, 9.012, 9.835], [10.329, 9.98, 5.381], [3.38, 1.358, 6.084], [6.757, 5.049, 8.278], [0.735, 9.506, 9.931], [6.169, 8.656, 5.581], [4.841, 9.188, 7.763], [3.793, 9.05, 11.816], [4.444, 7.543, 12.081], [3.032, 5.545, 5.156], [8.821, 7.913, 5.457], [7.364, 7.682, 6.124], [7.902, 3.769, 6.309], [8.343, 7.213, 10.181], [3.344, 1.908, 10.294], [0.332, 0.782, 6.199], [10.494, 8.426, 7.489], [4.31, 2.035, 9.014], [10.331, 9.633, 8.578], [9.469, 2.91, 8.305], [9.339, 3.978, 10.78], [4.723, 3.605, 8.905], [4.952, 5.951, 10.028], [5.471, 0.907, 9.24], [10.488, 4.592, 6.601], [1.016, 7.548, 5.19], [10.258, 3.496, 9.588], [3.54, 8.05, 5.818], [9.413, 3.357, 6.744], [4.056, 6.162, 11.336], [7.91, 3.632, 15.736], [0.295, 0.471, 7.803], [0.7, 2.232, 9.99], [10.304, 8.426, 5.859], [2.454, 5.814, 11.154], [1.853, 0.997, 5.764], [1.024, 9.685, 11.506], [8.498, 0.674, 11.917], [1.912, 2.003, 10.972], [4.351, 10.051, 12.885], [9.112, 4.356, 14.877], [9.912, 2.078, 5.877], [6.963, 6.157, 5.821], [6.604, 4.148, 10.824], [0.802, 4.659, 9.066], [3.625, 4.202, 5.922], [1.872, 6.428, 7.321], [10.308, 9.408, 12.528], [7.806, 8.36, 9.22], [3.974, 9.464, 10.254], [5.804, 4.644, 9.516], [-0.094, 3.682, 15.701], [3.558, 1.579, 7.691], [3.666, 2.724, 5.232], [4.142, 5.037, 12.585], [5.192, 9.775, 9.233], [4.867, 2.255, 16.38], [4.324, 0.111, 5.617], [2.386, 6.914, 5.838], [5.187, 4.408, 6.289], [7.48, 7.823, 7.724], [9.3, 10.549, 13.152], [4.714, 9.126, 6.162], [2.556, 3.998, 7.145], [2.21, 8.706, 11.961], [2.482, 4.742, 12.418], [4.199, 3.339, 15.356], [1.561, 0.712, 11.879], [6.7, 4.818, 6.666], [1.29, 4.928, 7.557], [8.479, 9.805, 14.343], [8.803, 9.636, 9.049], [6.427, 6.296, 23.395], [1.177, 9.05, 21.634], [2.274, 1.004, 17.518], [1.169, 6.322, 21.443], [9.956, 1.286, 14.027], [9.664, 10.188, 19.82], [4.648, 7.595, 17.639], [4.681, 9.052, 21.622], [4.68, 1.077, 21.438], [6.427, 1.046, 23.39], [9.82, 7.635, 19.437], [2.925, 6.297, 23.389], [9.93, 10.17, 21.932], [8.175, 2.333, 23.027], [2.943, 5.112, 19.816], [8.176, 7.582, 23.024], [2.945, 3.922, 18.212], [0.86, 7.62, 17.373], [1.253, 5.168, 17.878], [4.677, 2.335, 23.021], [4.676, 3.8, 21.632], [6.367, 8.571, 17.213], [6.464, 5.228, 19.813], [9.927, 8.735, 23.459], [8.745, 4.033, 13.355], [9.98, 9.195, 18.113], [6.425, 8.737, 23.446], [4.806, 6.423, 19.315], [4.677, 7.587, 23.016], [1.406, 9.891, 18.093], [6.425, 3.487, 23.456], [6.491, 10.651, 19.536], [1.173, 3.798, 21.631], [9.924, 6.293, 23.395], [8.183, 9.047, 21.634], [2.837, 8.412, 17.352], [9.922, 4.917, 21.924], [9.924, 3.485, 23.452], [4.734, 4.871, 17.942], [10.045, 5.156, 19.792], [10.082, 3.89, 18.167], [2.923, 4.918, 21.924], [6.598, 7.638, 19.118], [2.93, 8.736, 23.446], [5.441, 1.193, 18.167], [9.93, 1.044, 23.404], [8.346, 1.136, 19.317], [6.434, 10.596, 16.733], [2.924, 3.486, 23.452], [2.93, 10.169, 21.921], [8.182, 1.071, 21.446], [4.678, 6.322, 21.439], [2.828, 7.59, 19.234], [1.175, 2.333, 23.024], [2.931, 1.045, 23.388], [8.397, 5.081, 17.858], [8.39, 8.387, 17.09], [9.175, 0.511, 17.512], [6.58, 4.523, 16.997], [6.427, 4.918, 21.926], [8.173, 3.794, 21.632], [1.174, 7.584, 23.023], [1.247, 2.658, 17.958], [9.474, 2.674, 19.457], [8.174, 6.321, 21.443], [1.081, 6.589, 19.355], [6.662, 6.435, 16.329], [3.654, 2.092, 18.695], [1.172, 1.075, 21.443], [3.94, 10.205, 17.4], [6.433, 10.17, 21.921], [8.148, 6.407, 19.396], [8.131, 1.251, 15.669], [5.296, 4.52, 15.249], [1.974, 3.241, 12.038], [3.71, 2.532, 14.064], [2.174, 0.904, 15.607], [6.619, 1.544, 14.042], [4.913, 10.891, 14.771], [1.252, 5.912, 15.718], [5.888, 8.605, 15.226], [7.489, 2.47, 12.276], [2.843, 3.978, 16.089], [9.519, 5.941, 15.005], [6.972, 2.479, 18.101], [7.002, 6.566, 13.34], [8.109, 7.682, 14.829], [5.057, 6.657, 14.517], [1.661, 5.004, 13.742], [1.371, 2.442, 14.327], [2.943, 7.362, 15.61], [8.153, 5.675, 11.635]]}, "run_times": ["melt and quench of 2 cells with the learned potential PET-MAD, 64 runs (164 atoms): 2,354 to 4,982 s each on 4 vCPUs (AMD EPYC, Intel Xeon).", "r²SCAN relaxation in VASP, 128 runs (164 atoms): 1,077 to 14,718 s each on 16 vCPUs (AMD EPYC, Intel Xeon).", "HSE06 single point in VASP, 4 runs (164 atoms): 1,086 to 1,858 s each on 16 vCPUs (AMD EPYC)."]}